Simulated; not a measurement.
{"property": "adsorption energy", "adsorbate": "SiH2Cl2", "adsorbate_name": "dichlorosilane", "adsorbate_formula": "H2Cl2Si", "surface": "Ru(0001), with a full layer of H in fcc hollows", "series": ["Adsorption of the chlorosilanes on Ru(0001), with a full layer of H in fcc hollows, changing the number of Cl", "Adsorption of the disubstituted silanes, SiH2X2, on Ru(0001), with a full layer of H in fcc hollows, changing the group X", "Adsorption of SiH2Cl2 on Ru(0001), changing how the surface is ended"], "definition": "The energy of the slab with one adsorbate, less those of the relaxed clean slab and the free adsorbate, so that a negative one means binding. It has no zero-point, thermal or spin–orbit term.", "method": "Plane-wave PAW DFT, with a dipole correction and Gaussian smearing of 0.2 eV, extrapolated to none. r²SCAN+rVV10 relaxed the slabs at a cutoff of 570 eV with a shifted 2×2 mesh, and their energies are single points with a shifted 3×3 mesh. rev-vdW-DF2 and vdW-DF2 each relaxed the lowest structure and its references again, with no search of its own (so a looser form may be lower in it) and with the slab scaled to its own lattice, at 510 eV (570 for vdW-DF2). The free adsorbate is in a box, at Γ with 0.01 eV of smearing. The DFT code's cutoffs are the middle of a smooth edge, and its single points have its search for lower electronic states. The slab's runs have no spin.", "slab": "The slab was cut from the bulk crystal, with 4 atomic layers. The lowest 2 are held at the bulk's places. Its cell has 64 Ru and 16 H, and one adsorbate on one side, which is 0.99 per nm².", "search": "The learned potential PET-MAD with D3 and another learned potential proposed poses from 208 starts and 48 further moves. DFT took a few steps in 10 trials, and went on to relax 4. The search was for the whole molecule, and didn't look for its reactions, whose products may lie much lower. Starts were put in contact, so a barrier may lie between the gas and a structure here.", "known_errors": "This sort of face wasn't checked against measurements. On others r²SCAN+rVV10 mostly bound small adsorbates too strongly, with mean errors of 23% for atoms, radicals and CO on bare metals, 31% for other molecules there and 41% on bare conducting compounds. Against the RPA on its own structures, on Cu, Ru, Mo and TiN, r²SCAN+rVV10 bound molecules more strongly by 0.42 eV on average (44%, in 38 cases), and atoms and radicals by 0.45 eV (12%, in 17). rev-vdW-DF2 did so by 21% and 13%. In 70 random cases, two searches that were at least as thorough as this one differed by over 0.05 eV in five (by up to 1.2 eV, or about 50%), and in a sixth only one of them found a minimum with the molecule whole. So a lower structure is missed in a few per cent or more. In 25 cases, 1.3 to 2 times the area moved the energy by 0.02 eV on average (1%), and 0.19 at most. On ten metallic faces two more held layers moved CO's and O's energies by 0.06 eV on average (2%), and by 0.13 at most.", "adsorption_energy_eV": {"r²SCAN+rVV10": -0.38, "rev-vdW-DF2": -0.32, "vdW-DF2": -0.32}, "agreement": "The 3 functionals agree on the sign. They span 0.06 eV, or 16% of r²SCAN+rVV10's value.", "in_r²SCAN+rVV10": {"geometry": {"about": "A bond here is a distance within 0.4 Å of the sum of two covalent radii, or 0.3 Å with H.", "binding": "No atom of it is within bonding distance of the surface, and it has no ordinary hydrogen bond.", "pair_that_comes_nearest_to_a_bond_ang": {"adsorbate Cl to surface Ru": 3.9}, "height_of_its_lowest_Cl_over_the_outermost_Ru_ang": 3.88, "its_most_changed_bonds_free_and_adsorbed_ang": {"Si–Cl": [[2.04, 2.043], [2.04, 2.042]], "Si–H": [[1.473, 1.475], [1.473, 1.473]]}, "largest_move_in_the_slab_but_for_H_ang": {"Ru": 0.0}, "shortest_distance_to_its_periodic_images_ang": 7.44}, "parts_of_the_energy_eV": {"straining_the_slab": 0.0, "straining_the_adsorbate": 0.0, "joining_the_two_in_those_shapes": -0.38}, "rVV10's_term_within_the_whole_eV": -0.29, "bader_charges_e": {"net_on_the_adsorbate's_atoms": -0.01}, "dipole_of_the_free_adsorbate_debye": 1.12, "work_function_clean_and_covered_eV": [5.08, 4.89], "d_band_centre_of_the_clean_site_from_the_fermi_level_eV": {"Ru": -1.82}, "vibrations": {"about": "Harmonic and unscaled. The slab is fixed. Modes against the surface are rough, and those under 100 cm⁻¹ aren't listed.", "free_per_cm": [2277, 2264, 956, 874, 713, 596, 584, 522, 186], "adsorbed_per_cm": [2274, 2252, 943, 860, 708, 588, 573, 517, 185], "change_of_zero_point_energy_on_adsorption_eV": 0.01}, "structure": {"about": "In Å, from the slab's nearest atom, with z along the outward normal.", "cell_ang": [[10.788, 0.0, 0.0], [-5.394, 9.343, 0.0], [0.0, 0.0, 28.0]], "adsorbate": ["Si 0.00 -2.63 3.17", "H 0.00 -1.51 2.22", "H 0.00 -2.19 4.58", "Cl 1.67 -3.76 2.85", "Cl -1.67 -3.76 2.85"], "nearest_atoms_of_the_slab": ["H 0.00 0.00 0.00", "H 1.35 -2.33 0.00", "H -1.35 -2.33 0.00", "H 2.71 -4.69 0.00", "H -2.71 -4.69 0.00", "Ru 0.00 -1.56 -1.03", "H 0.00 -4.69 0.00", "H 2.70 -0.01 0.01", "H -2.70 -0.01 0.01", "Ru -1.35 -3.90 -1.03"]}}, "as_the_other_functionals_relaxed_it": {"rev-vdW-DF2": {"lattice_longer_by_percent": 0.5, "distance_from_its_Cl_to_Ru_ang": 3.96}, "vdW-DF2": {"lattice_longer_by_percent": 3.6, "distance_from_its_Cl_to_Ru_ang": 4.07}}, "orbital_levels_from_the_vacuum_eV": {"about": "An empty level within 1.2 eV of the vacuum is left out.", "r²SCAN+rVV10": {"free_adsorbate": {"highest_filled": -8.08}}}, "runs_below": "They are those on the slab with its adsorbate, and any that ran out of memory. The references' had like inputs, and are left out with their warnings. The first steps were stopped after six on purpose, which the DFT code can call a failure.", "run_times": ["relaxations with a learned potential, and not DFT (85 atoms): 20 s on one shared H100.", "search for poses with the learned potential PET-MAD-S 1.6.0 and D3 (85 atoms): 534 s on 16 vCPUs (Intel Xeon).", "r²SCAN+rVV10 first steps from several poses in the DFT code, 3 runs (85 atoms): 597 to 1,146 s each on 8 vCPUs (AMD EPYC).", "r²SCAN+rVV10 relaxation, 4 runs (85 atoms): 88 to 571 s each on 8 vCPUs (AMD EPYC).", "r²SCAN+rVV10 forces at displaced structures, for vibrations, in the DFT code (85 atoms): 2,741 s on 8 vCPUs (AMD EPYC).", "r²SCAN+rVV10 single point, 2 runs (85 atoms): 517 to 678 s each on 8 vCPUs (AMD EPYC).", "rev-vdW-DF2 relaxation (85 atoms): 367 s on 8 vCPUs (AMD EPYC).", "rev-vdW-DF2 single point (85 atoms): 122 s on 8 vCPUs (AMD EPYC).", "vdW-DF2 relaxation (85 atoms): 328 s on 8 vCPUs (AMD EPYC).", "vdW-DF2 single point (85 atoms): 176 s on 8 vCPUs (AMD EPYC)."]}